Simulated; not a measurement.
{"material": "amorphous As₄₀Se₆₀", "family": "selector and phase-change alloys", "design": {"base": "Se", "second": "As", "second_percent": 40, "third": null, "third_percent": 0, "fourth": null, "fourth_percent": 0}, "nominal_atomic_percent": {"As": 40.0, "Se": 60.0}, "method": "One cell of this glass, which learned potentials quenched from the melt and DFT then relaxed. One cell's values scatter about the glass's. The melts were cooled under a load, which was chosen to bring six trial glasses near their measured densities. So fast a quench leaves more disorder than a real glass has, and the composition may really crystallise or unmix. VASP then calculated the cells in r²SCAN+rVV10 at one k-point, without spin. A cell counts as relaxed if no force is over 0.15 eV/Å. A learned potential proposes how the ions follow a strain or a field, and directions in which it slides are pinned. That can leave one cell's modulus a fifth too high. The moduli are Voigt's averages, an upper bound. Neighbours are counted within 0.4 Å of the sum of their covalent radii but not across four-membered rings, and their means are over the atoms. The mean bond length averages each kind of bond's median. The formation energy is from the elements' crystals and molecules, whose runs had their own cutoff and k-meshes, with no correction. The electrons' responses are plain r²SCAN's. The spectrum is of independent electrons on a finer mesh, with the empty bands raised by HSE06's shift. Tauc's line is fitted where α is 100,000 to 400,000 per cm. The index is at 1550 nm, from that spectrum alone. The index leaves out the defects' absorption, below the Tauc gap or under 0.25 eV in r²SCAN. A nearly gapless cell's index can be a fifth from the others'.", "check_against_measurements": {"summary": "Against measurements on chalcogenide films and glasses, this method's mean error, and its root-mean-square error in a change, were: density 3% low and 4% (32 cases, and 1 with no value); Young's modulus 14% low and 20% (32 cases); index 7% high and 11% (18 cases); dielectric constant κ 4% high and 24% (8 cases, and 2 with no value); Tauc gap 22% low and 29% (27 cases). Over amorphous materials of all sorts, they were 1% high and 2% for 50 bond lengths, and 1% high and 13% for 53 coordination numbers. Between like materials the Tauc gap did no better than predicting no change. There were too few cases to judge dielectric constant κ. No formation energy or thermal conductivity was compared.", "properties": {"density": {"bar": "met", "least_change_taken_as_resolved": "10%"}, "Young's modulus": {"bar": "missed, with an error in a change of 20%, against a bar of 13% and 44% for predicting no change", "least_change_taken_as_resolved": "22%"}, "refractive index": {"bar": "missed, with an error in a change of 11%, against a bar of 3.5% and 22% for predicting no change", "least_change_taken_as_resolved": "13%"}, "mean bond length": {"bar": "missed, with an error in a change of 2.7% among films, against a bar of 2% and 22% for predicting no change", "least_change_taken_as_resolved": "4%"}, "mean coordination number": {"bar": "missed, with an error in a change of 13% (15% among films), against a bar of 10% and 69% for predicting no change", "least_change_taken_as_resolved": "17%"}}, "failed": {"Tauc gap, between like materials": "an error in a change of 29%, against a bar of 9% and 24% for predicting no change"}}, "atoms_in_the_cell": {"As": 40, "Se": 60}, "density_g_per_cm3": 4.394, "youngs_modulus_gpa": 15.525, "mean_coordination": 2.42, "mean_bond_length_angstrom": 2.426, "formation_energy_ev_per_atom": -0.028, "static_dielectric_constant": 11.715, "refractive_index": 2.885, "tauc_gap_ev": 1.547, "bulk_modulus_gpa": 13.255, "shear_modulus_gpa": 5.949, "electronic_dielectric_constant": 8.028, "hse06_gap_between_levels_at_gamma_ev": 1.467, "failures": [], "structure_from_the_learned_potential": {"cubic_cell_side_angstrom": 14.209, "positions_angstrom": {"As": [[0.067, 3.454, 5.374], [11.851, 11.697, 2.781], [8.579, 6.736, 10.058], [11.589, 3.551, 4.908], [4.546, 10.766, 4.999], [2.232, 12.043, 2.331], [9.925, 9.39, 0.689], [3.911, 7.908, 0.967], [4.995, 4.89, 11.084], [13.787, 11.8, 4.569], [4.798, 13.348, 11.449], [13.769, 9.002, 10.156], [3.26, 7.982, 9.937], [7.968, 13.85, 13.175], [2.62, 2.429, 7.834], [7.501, 7.435, 13.345], [13.97, 7.925, 4.994], [0.87, 3.733, 1.765], [13.792, 1.41, 10.508], [10.166, 3.432, 8.873], [10.394, 9.795, 11.658], [5.387, 0.273, 1.643], [11.877, 13.657, 0.053], [8.773, 2.639, 0.102], [7.546, 2.477, 11.283], [8.989, 1.381, 6.942], [6.572, 6.496, 2.914], [13.344, 10.02, 6.186], [3.323, 2.118, 13.722], [3.014, 7.011, 6.359], [11.104, 7.043, 3.426], [6.793, 13.298, 6.05], [2.287, 10.685, 13.397], [12.132, 3.697, 12.713], [1.232, 1.182, 5.12], [0.304, 12.378, 11.325], [6.464, 6.084, 6.219], [10.876, 8.934, 8.324], [4.86, 13.845, 8.947], [8.347, 1.842, 3.283]], "Se": [[1.044, 0.617, 7.417], [6.497, 3.686, 9.494], [9.938, 12.46, 13.363], [1.619, 0.117, 10.67], [1.663, 9.833, 1.676], [12.769, 9.746, 12.234], [11.385, 14.016, 2.424], [9.717, 10.507, 2.805], [12.931, 13.573, 5.718], [8.202, 3.916, 2.015], [5.311, 8.533, 2.844], [0.894, 5.516, 0.16], [0.272, 11.124, 9.282], [6.881, 12.172, 11.824], [11.18, 2.383, 0.321], [7.073, 13.093, 8.464], [9.904, 7.036, 1.341], [12.451, 5.981, 7.873], [12.462, 13.675, 10.942], [3.501, 5.605, 9.351], [3.439, 11.413, 11.122], [11.317, 1.77, 7.532], [12.05, 4.584, 9.853], [11.82, 4.773, 2.891], [1.39, 8.059, 11.483], [3.418, 2.242, 5.607], [6.944, 11.014, 5.379], [14.118, 2.408, 12.728], [8.685, 7.969, 7.982], [1.214, 4.898, 3.879], [3.61, 12.76, 5.953], [9.204, 13.634, 5.622], [9.656, 1.676, 10.444], [5.678, 1.889, 14.002], [8.429, 4.321, 12.618], [7.459, 13.319, 1.277], [3.197, 3.351, 11.662], [1.945, 8.466, 7.975], [10.264, 10.923, 9.54], [2.626, 12.907, 0.11], [6.012, 1.458, 3.649], [10.821, 5.376, 6.356], [3.251, 3.611, 1.441], [10.944, 9.817, 6.078], [10.599, 7.431, 11.18], [5.133, 8.056, 6.749], [3.527, 11.968, 8.207], [4.398, 9.544, 13.494], [13.106, 8.264, 2.756], [2.092, 8.419, 4.546], [12.86, 5.772, 13.768], [5.198, 5.119, 4.414], [8.613, 3.188, 5.282], [5.484, 6.324, 14.125], [4.608, 11.769, 2.809], [12.871, 11.439, 0.662], [8.021, 7.191, 4.756], [7.573, 9.61, 0.185], [0.931, 4.175, 7.459], [6.879, 8.11, 11.088]]}}, "structure_relaxed_by_dft": {"cubic_cell_side_angstrom": 14.299, "positions_angstrom": {"As": [[0.006, 3.545, 5.501], [12.006, 11.847, 2.754], [8.781, 6.7, 10.176], [11.662, 3.556, 4.95], [4.536, 10.875, 4.983], [2.158, 12.123, 2.27], [10.074, 9.458, 0.849], [4.104, 8.044, 0.987], [5.046, 4.928, 11.208], [13.837, 11.914, 4.659], [4.832, 13.537, 11.433], [13.945, 9.061, 10.168], [3.321, 7.994, 9.854], [7.967, 13.919, 13.301], [2.582, 2.315, 7.821], [7.693, 7.494, 13.478], [14.042, 7.977, 4.933], [0.846, 3.735, 1.939], [13.684, 1.304, 10.638], [10.225, 3.357, 8.903], [10.586, 9.784, 11.758], [5.344, 0.351, 1.636], [11.844, 13.778, 0.041], [8.834, 2.714, 0.138], [7.633, 2.495, 11.436], [9.083, 1.286, 6.92], [6.681, 6.565, 3.0], [13.39, 10.02, 6.202], [3.309, 2.209, 13.883], [3.032, 7.075, 6.289], [11.246, 7.095, 3.508], [6.863, 13.341, 6.11], [2.422, 10.722, 13.478], [12.157, 3.661, 12.79], [1.099, 1.269, 5.067], [0.484, 12.426, 11.335], [6.505, 6.164, 6.324], [10.951, 8.96, 8.36], [4.993, 13.935, 8.902], [8.354, 1.824, 3.274]], "Se": [[0.925, 0.57, 7.336], [6.492, 3.642, 9.66], [9.903, 12.485, 13.525], [1.549, 0.187, 10.612], [1.668, 9.898, 1.609], [12.99, 9.84, 12.257], [11.503, 14.164, 2.474], [9.816, 10.764, 2.853], [12.839, 13.606, 5.798], [8.197, 3.947, 2.061], [5.547, 8.669, 2.86], [0.788, 5.408, 0.2], [0.284, 11.21, 9.26], [6.863, 12.299, 11.885], [11.238, 2.506, 0.428], [7.165, 13.005, 8.511], [9.788, 7.152, 1.584], [12.486, 5.934, 7.895], [12.552, 13.579, 11.21], [3.576, 5.582, 9.408], [3.37, 11.653, 11.179], [11.392, 1.705, 7.539], [12.111, 4.494, 9.865], [11.868, 4.798, 2.938], [1.509, 8.179, 11.484], [3.285, 2.244, 5.541], [6.954, 11.093, 5.307], [14.181, 2.434, 12.762], [8.782, 7.89, 8.056], [1.167, 4.997, 3.991], [3.64, 12.882, 5.927], [9.262, 13.65, 5.573], [9.694, 1.659, 10.517], [5.671, 1.955, 14.075], [8.566, 4.371, 12.716], [7.37, 13.393, 1.287], [3.167, 3.507, 11.86], [1.89, 8.403, 7.961], [10.282, 10.889, 9.65], [2.657, 12.969, 0.04], [6.023, 1.453, 3.678], [10.826, 5.386, 6.41], [3.233, 3.671, 1.545], [10.996, 9.853, 6.119], [10.841, 7.435, 11.204], [5.124, 8.137, 6.772], [3.543, 12.138, 8.182], [4.603, 9.699, 13.629], [13.173, 8.339, 2.688], [2.055, 8.542, 4.515], [12.876, 5.746, 13.858], [5.237, 5.225, 4.506], [8.688, 3.127, 5.274], [5.653, 6.43, 14.266], [4.527, 11.889, 2.775], [12.916, 11.602, 0.578], [8.098, 7.251, 4.875], [7.77, 9.719, 0.104], [0.974, 4.163, 7.59], [7.103, 8.111, 11.199]]}}, "run_times": ["melt and quench on a learned NEP in LAMMPS, and an anneal on PET-MAD-S 1.6, 6 runs (100 atoms): 1,158 to 1,281 s each on 4 vCPUs (AMD EPYC).", "r²SCAN+rVV10 relaxation in VASP, 6 runs (100 atoms): 591 to 2,623 s each on 16 vCPUs (AMD EPYC, Intel Xeon).", "r²SCAN response to a field in VASP, 3 runs (100 atoms): 1,380 to 2,401 s each on 16 vCPUs (AMD EPYC, Intel Xeon).", "r²SCAN+rVV10 force constants in VASP, 3 runs (100 atoms): 415 to 450 s each on 16 vCPUs (AMD EPYC, Intel Xeon).", "r²SCAN+rVV10 elastic constants in VASP, 6 runs (100 atoms): 533 to 1,051 s each on 16 vCPUs (AMD EPYC, Intel Xeon).", "HSE06 levels in VASP, 4 runs (100 atoms): 165 to 238 s each on 16 vCPUs (AMD EPYC, Intel Xeon).", "r²SCAN optical spectrum in VASP, 4 runs (100 atoms): 398 to 748 s each on 16 vCPUs (AMD EPYC, Intel Xeon).", "r²SCAN response to a field in VASP, with no result: 75 s on 16 vCPUs (AMD EPYC)."]}